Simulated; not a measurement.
{"formula": "SmCoGa4", "space_group": "Cmcm", "property": "Bader charges", "method": {"name": "r²SCAN, with Bader's analysis of the density", "program": "our DFT code", "known_error": "In our tests on ten compounds of lanthanides with 4f in the core, our DFT code's charge on the lanthanide was 0.03 to 0.08 e higher than VASP's, and no other element's differed by more."}, "notes": ["Sites are numbered by element in the order of the structure's list, and are given only where an element's atoms differ by 0.05 e or more.", "A Bader charge is not an oxidation state: in a salt it's usually smaller, and in an alloy it also counts how the atoms share the space.", "Our own script averages the atoms' charges, and gives any maximum of the density on a bond between two like atoms of a non-metal or metalloid to those atoms.", "Electrons between the atoms, as in an electride, count as an atom's unless the density has a maximum there.", "The remaining notes are on the crystal's structure and ground state.", "Sm is calculated as trivalent, with its 4f electrons held in the core, so their moment and levels are left out. Its PAW file is pslibrary's, regenerated with an added f projector that was set by agreement with VASP.", "r²SCAN puts the magnetic metals Cr, Fe and Co too low in energy beside many of their compounds, so one that has been made can seem unstable, most of all where that element is among its competing phases."], "values": {"mean_charges_e": {"Sm": 1.44, "Co": -0.68, "Ga": -0.19}, "charges_of_unlike_sites_e": {"Ga1": -0.43, "Ga2": -0.18, "Ga3": -0.07}, "mean_basin_volumes_Å3": {"Sm": 18.4, "Co": 14.3, "Ga": 17.5}}, "structure": {"cell": {"a": 4.093, "b": 15.63, "c": 6.424}, "sites": [["Sm", "4c", 0, 0.3837, 0.25], ["Co", "4c", 0, 0.7229, 0.25], ["Ga", "4a", 0, 0, 0], ["Ga", "4c", 0, 0.5761, 0.25], ["Ga", "8f", 0, 0.1905, 0.052]], "relaxed_in": "r²SCAN", "starting_structure": "a measured one from the Crystallography Open Database"}, "ground_state": {"method": "r²SCAN", "program": "our DFT code", "energy_above_hull_meV_per_atom": 12, "magnetic_order_without_4f_moments": "none"}, "run_times": {"this_property": ["Our DFT code, r²SCAN single point with Bader charges (12 atoms, 480 k-points): 20 s on 16 vCPUs (AMD EPYC)."]}}